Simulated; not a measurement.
{"formula": "LaScIrO6", "space_group": "P-31c", "property": "dielectric response", "method": {"name": "r²SCAN finite displacements for the vibrations and the Born charges, by forces and Berry phases, and HSE06 perturbation theory for the electronic permittivity, at 0 K, in its magnetic order and averaged over that order's domains", "program": "dft", "known_error": "In our tests of this method on magnetic insulators in which HSE06 gave a value, most of them with a U, the electronic permittivity was typically 5% from the measured one (12 crystals, whose mean errors reached 10%), and the static one typically 7% (15, many measured at room temperature, whose mean errors reached 21%), but no tested crystal had a moment on a 4d or 5d metal."}, "notes": ["Perturbation theory here doesn't take r²SCAN with spin, so the electronic permittivity is HSE06's, on the same structure.", "The indices and the reflectance, at normal incidence, hold well below the gap and above the vibrations, and the polarisability is by Clausius and Mossotti's relation. A single permittivity is a mean over directions, and the single index and the reflectance follow from the mean electronic permittivity. The principal indices are listed lowest first, and the birefringence is their spread.", "Tensors have x along a and y in the plane of a and b, and a Born tensor is that of the atom at its site's listed position, with a row for each direction of the field.", "The listed frequencies are harmonic, at Γ and transverse, with each degenerate set given once. Stability away from Γ wasn't calculated.", "The values leave out spin–orbit coupling.", "The remaining notes are on the crystal's structure and ground state.", "With spin–orbit coupling a gap in r²SCAN is usually too narrow, so it needn't be nearer the real one than the gap without.", "The magnetic orders were compared without spin–orbit coupling, which is strong on Ir, and can change which is lowest.", "r²SCAN can choose the wrong magnetic order, or give one to a crystal that really has none."], "caution": "Some of these results are doubtful; see the notes after them.", "structure": {"cell": {"a": 5.294, "c": 10.319}, "sites": [["La", "2b", 0, 0, 0], ["Sc", "2c", "1/3", "2/3", 0.25], ["Ir", "2d", "2/3", "1/3", 0.25], ["O", "12i", 0.0238, 0.3765, 0.6442]], "relaxed_in": "r²SCAN", "starting_structure": "a calculated one from the Alexandria database"}, "values": {"static_permittivity": 24.7, "electronic_permittivity": 5.3, "ionic_permittivity": 19.4, "refractive_index": 2.3, "principal_refractive_indices": [2.17, 2.364, 2.364], "birefringence": 0.194, "reflectance_below_the_gap": 0.155, "electronic_polarisability_Å3_per_formula_unit": 17.6, "static_permittivity_tensor": [[26.8, 0, 0], [0, 26.8, 0], [0, 0, 20.5]], "electronic_permittivity_tensor": [[5.59, 0, 0], [0, 5.59, 0], [0, 0, 4.71]], "born_charges_e": [{"site": "La", "mean": 5.09, "tensor": [[4.52, -1.02, 0], [1.02, 4.52, 0], [0, 0, 6.23]]}, {"site": "Sc", "mean": 3.81, "tensor": [[5.1, 0, 0], [0, 5.1, 0], [0, 0, 1.24]]}, {"site": "Ir", "mean": 6.68, "tensor": [[7.36, 0, 0], [0, 7.36, 0], [0, 0, 5.34]]}, {"site": "O", "mean": -2.6, "tensor": [[-2.72, -1.04, -0.2], [-0.68, -2.94, -1.3], [-0.05, -1.35, -2.13]]}], "infrared_active_frequencies_cm-1": [91, 99, 116, 153, 176, 239, 280, 303, 402, 436, 443, 543, 559, 562], "permittivity_that_each_adds": [1.33, 2.56, 5.09, 1.29, 0.01, 0.38, 3.24, 0.02, 2.57, 0.2, 0.99, 0.56, 0.83, 0.33], "other_optical_frequencies_cm-1": [78, 97, 161, 172, 206, 273, 289, 290, 308, 321, 417, 444, 447, 563, 571, 572, 586, 707, 712, 725], "highest_polar_longitudinal_frequency_cm-1": 722}, "ground_state": {"method": "r²SCAN", "program": "dft", "energy_above_hull_meV_per_atom": 20, "magnetic_order": "antiferromagnetic", "kind_of_order_is_decided_in_this_method": false}, "notes_on_the_results": {"notes": ["Of the 19.4 that the ions add to the mean permittivity, 5.09 comes from the vibration at 116 cm⁻¹ (kinetic energy 69% La, 16% Ir and 13% O), 3.24 from that at 280 cm⁻¹ (63% O and 36% Sc) and 2.57 from that at 402 cm⁻¹ (90% O). The lowest vibration that adds 0.1 or more is at 91 cm⁻¹ (98% La), and adds 1.33. The polar vibrations' mean frequency, weighted by what each adds and taken over inverse squares, is 144 cm⁻¹.", "The lowest optical vibration's kinetic energy is 59% Ir, 28% O and 13% Sc, and the highest one's 100% O.", "Where the gap without exact exchange is narrow or closed, as it is here, HSE06's electronic permittivity can be far off.", "The structure's symmetry forbids piezoelectricity.", "For comparison, the crystal was relaxed again and calculated wholly in PBEsol, with a U of 2.5 eV on Ir. Its volume there is 1.5% smaller. Its gap on the k-mesh is then 0.64 eV. That gives a mean electronic permittivity of 8.17 and a static one of 26.9, with the lowest vibration at 78 cm⁻¹. That relaxation, and any run in PBEsol with phonons or Berry phases, count in this record's times, but not in its values.", "The remaining notes are on the crystal's structure and ground state.", "The magnetic order is undecided, since the states that were compared may fill their orbitals differently.", "The ground state's band edges weren't searched for again with spin–orbit coupling, so its gap with that may be too wide.", "Without a U, the gap in r²SCAN of a compound with moments on an open d shell can be several times too narrow."]}, "run_times": {"this_property": ["r²SCAN finite-difference Γ-point phonons with their ground state (36 atoms, 54 k-points, spin-polarised): 32 min on 16 vCPUs (Intel Xeon).", "r²SCAN single point with Berry-phase polarisation, 28 runs (36 atoms, 112 k-points, spin-polarised): 60 s to 3.5 min each on 16 vCPUs, summing to 63 min.", "HSE06 single point (36 atoms, 16 k-points, spin-polarised): 62 s on 16 vCPUs (Intel Xeon).", "HSE06 DFPT permittivity and Born charges with their ground state (36 atoms, 16 k-points, further k-points of its own for the field's response, spin-polarised): 18 min on 32 vCPUs (Intel Xeon).", "PBEsol+U single point, 3 runs (36 atoms, spin-polarised): from 11 s (24 k-points) to 24 s (96 k-points) on 16 vCPUs (AMD EPYC), summing to 57 s.", "PBEsol+U relaxation (36 atoms, 54 k-points, spin-polarised, 5 steps): 29 s on 16 vCPUs (AMD EPYC).", "PBEsol+U single point with band energies, 3 runs (36 atoms, 90 k-points, spin-polarised): from 39 s (bands at 34 k-points) to 86 s (bands at 113 k-points) on 16 vCPUs (AMD EPYC), summing to 2.9 min.", "PBEsol+U DFPT Γ-point phonons, permittivity and Born charges with their ground state (36 atoms, 90 k-points, further k-points of its own for the field's response, spin-polarised): 34 min on 16 vCPUs (Intel Xeon).", "Together these used 45 vCPU-hours."]}}